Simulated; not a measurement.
{"formula": "Ge3O4", "space_group": "P4_2/mbc", "property": "doping limits", "method": {"name": "r²SCAN supercells of the charged native defects, at one k-point, corrected for their size, and set against HSE06's band edges", "program": "VASP 6.6.1, with our DFT code for the band edges and the permittivity, and pydefect 0.10.1 for the correction", "known_error": "Where two crystals' limits differed by 0.75 eV or more, the one with the lower value had reached the higher measured carrier density in 26 of 26 p-type pairs, mostly against three oxides, and 36 of 47 n-type ones, and in wide gaps the limits can be too hopeful by 0.7 eV or more."}, "notes": ["The limits are from vacancies of Ge and O; interstitial Ge and O; the antisites Ge on O and O on Ge. Net charges are in brackets, with any spin. The elements' usual charges are no guide here, so each is taken with its electrons paired at growing charges of both signs, up to one that is too great for it, and beyond 4 only as far as its ions' full charges lead. Unpaired electrons are tried where one of those states has a level for them. A listed state needn't be the defect's stable one anywhere in the gap, and at a high charge may include carriers that the host traps beside it. A defect that rebuilds its bonds in a way that wasn't calculated may cost less, which would make a limit too hopeful. The supercell has 56 atoms, and its images lie 9.8 Å apart. There, at one mean-value k-point, away from Γ, VASP relaxed 121 defect structures with PBEsol, and then, with r²SCAN, each defect's best at each charge that it held. A relaxation stops, often at its first step in the second functional, once it is predicted to gain under 4 meV more in the first or 8 meV in the second, and that gain is counted. One that runs out of steps may have up to 50 meV left. The size correction (after Kumagai and Oba) uses a static permittivity of 12.1 to 15.7 by axis.", "A limit is the Fermi level at which the first of these native defects costs nothing, and says nothing of whether a dopant dissolves or is shallow.", "The remaining notes are on the crystal's structure and ground state.", "The gap in r²SCAN is typically 20 to 30% too narrow, by our tests."], "caution": "Some of these results are doubtful; see the notes after them.", "values": {"host_band_gap_eV": 3.18, "p_type_limit_above_valence_band_eV": 0.34, "n_type_limit_below_conduction_band_eV": 1.18, "growth_for_these_limits": "the only one that competing phases leave"}, "structure": {"cell": {"a": 8.042, "c": 5.641}, "sites": [["Ge", "4d", 0, 0.5, 0.25], ["Ge", "8h", 0.148, 0.1674, 0], ["O", "8g", 0.3317, 0.8317, 0.25], ["O", "8h", 0.1023, 0.6203, 0]], "relaxed_in": "r²SCAN", "starting_structure": "a guess, made by putting other elements into another crystal's structure, and relaxing or resizing it with learned potentials"}, "ground_state": {"method": "r²SCAN", "program": "our DFT code", "energy_above_hull_meV_per_atom": 100, "magnetic_order": "none"}, "notes_on_the_results": {"notes": ["Aligned by the mean electrostatic potential, HSE06's valence-band top lies 0.34 eV below r²SCAN's, and its conduction-band bottom 0.37 eV above r²SCAN's, whose gap is 2.47 eV with the supercell's settings. The chemical potentials are bounded by the crystal's competing phases, calculated in our DFT code with r²SCAN at 0 K, and by O₂ at 1000 K and 1 bar, with free energies from CODATA and the NIST-JANAF tables. Any lower form of its own formula is ignored. These energies put the crystal 100 meV per atom above its competing phases of other formulas, so it is taken as level with them, which narrows the chemical potentials' range or fixes them. No growth is in equilibrium with so unstable a crystal. Its own atoms' chemical potentials are on average 0.10 eV higher than those that are used, and one element's may be many times that, which could shift a limit either way.", "p-type limit: 0.34 eV, counted from the valence-band top into the gap. With the Fermi level there, Ge on O (4+) costs nothing. This is with chemical potentials, counted from the elements at 0 K, of 0.00 eV for Ge and −2.73 eV for O, in equilibrium with elemental Ge and solid GeO₂ from the Materials Project.", "In that growth, with the Fermi level at the valence-band top, the formation energies, in the order in which the donors would pin it, are −1.38 eV for Ge on O (4+), −1.10 eV for interstitial Ge (4+), −0.50 eV for interstitial O (2+), −0.52 eV for interstitial Ge (3+, spin 1/2), −0.25 eV for Ge on O (3+, spin 1/2), −0.14 eV for interstitial O (3+, spin 1/2), 0.02 eV for the O vacancy (2+), 0.22 eV for interstitial Ge (2+), 0.46 eV for interstitial O (4+), 1.17 eV for Ge on O (2+), 0.63 eV for the O vacancy (+, spin 1/2), 0.94 eV for interstitial O (+, spin 1/2), 1.87 eV for interstitial Ge (+, spin 1/2), 2.69 eV for Ge on O (+, spin 1/2) and 3.65 eV for the Ge vacancy (+, spin 1/2). Where a defect costs more at a greater charge, by these energies it never takes that charge with the Fermi level in the gap. Ge on O (4+) has 2 O at 1.91 to 1.94 Å, where O had 3 Ge at 1.91 to 1.94 Å (of which 3 Ge are now 2.56 to 3.34 Å away), and lies 1.6 Å off the site, and one Ge atom has moved 2.1 Å away from the defect's site.", "n-type limit: 1.18 eV, counted from the conduction-band bottom into the gap. With the Fermi level there, the Ge vacancy (2−) costs nothing. This is in the same growth.", "In that growth, with the Fermi level at the conduction-band bottom, the formation energies, in the order in which the acceptors would pin it, are −2.35 eV for the Ge vacancy (2−), −4.13 eV for the Ge vacancy (4−), −3.13 eV for O on Ge (4−), −2.02 eV for the Ge vacancy (3−, spin 1/2), −2.68 eV for O on Ge (6−), −0.87 eV for interstitial O (2−), −1.53 eV for the O vacancy (4−), −0.63 eV for O on Ge (2−), −0.40 eV for the O vacancy (2−), 0.28 eV for the O vacancy (3−, spin 1/2), 0.46 eV for Ge on O (4−), 1.02 eV for Ge on O (3−, spin 1/2), 0.47 eV for the Ge vacancy (−, spin 1/2), 1.54 eV for Ge on O (2−), 0.82 eV for interstitial O (−, spin 1/2), 1.90 eV for interstitial Ge (2−), 0.96 eV for the O vacancy (−, spin 1/2), 2.30 eV for Ge on O (−, spin 1/2) and 2.53 eV for interstitial Ge (−, spin 1/2). Where a defect costs more at a greater charge, by these energies it never takes that charge with the Fermi level in the gap. For a lower form of O on Ge (6−) there is only a rough estimate from PBEsol, by which it would pin the Fermi level later. Around the Ge vacancy (2−), its 3 nearest O (at first 1.94 to 2.04 Å away) move about 0.1 Å outwards.", "HSE06 often falls short in a gap this wide. DD-RSH-CAM, a hybrid whose exact exchange follows the crystal's screening in r²SCAN, puts the band edges 3.9 eV apart, by our DFT code and without spin–orbit coupling. In oxides that is often 0.5 eV or more too wide. With its edges in place of HSE06's, the same defects would give a p-type limit of 0.70 eV and an n-type limit of 1.52 eV. In our tests on four oxides and nitrides, published n-type limits lay within about 0.2 eV of DD-RSH-CAM's, and three p-type ones between the two hybrids'.", "The Ge vacancy (2+), the O vacancy (4+), the O vacancy (3+), Ge on O (6+), Ge on O (5+), O on Ge (2+) and O on Ge (+) are left out, since each doesn't hold that charge here, and takes electrons from the valence band or from distant atoms. Interstitial Ge (4−), interstitial Ge (3−), interstitial O (4−), interstitial O (3−) and O on Ge (5−) are left out, since each doesn't hold that charge here, and gives electrons to the conduction band or to distant atoms. Whether a defect holds a charge was tested only in PBEsol or r²SCAN, so a state that is left out might be held with the Fermi level between r²SCAN's band edge and HSE06's. A hole or an electron in a wide orbital that is made of a band's own states is taken to move with that band's edge from r²SCAN to HSE06. The formation energies above include that change, which is 1.03 eV for the Ge vacancy (+, spin 1/2), 0.34 eV for the Ge vacancy (−, spin 1/2) and 0.34 eV for the Ge vacancy (3−, spin 1/2).", "The remaining notes are on the crystal's structure and ground state.", "The crystal's relaxation began in space group Pbam with 28 atoms in the primitive cell, and ended within 0.03 Å of the higher symmetry of space group P4_2/mbc.", "Learned potentials relaxed some other structures of this formula and put them higher, and DFT didn't calculate them, so one may still be lower."]}, "run_times": {"this_property": ["Our DFT code, r²SCAN single point (28 atoms, 24 k-points): 12 s on 4 vCPUs (Intel Xeon).", "Our DFT code, HSE06 single point with band energies (28 atoms, 36 k-points, bands at 1 k-point): 1.7 min on 16 vCPUs (Intel Xeon).", "Our DFT code, r²SCAN single point with band energies (28 atoms, 54 k-points, bands at 4 k-points): 13 s on 4 vCPUs (Intel Xeon).", "Our DFT code, r²SCAN DFPT Γ-point phonons, permittivity and Born charges with their ground state (28 atoms, 48 k-points, further k-points of its own for the field's response): 97 s on 16 vCPUs (AMD EPYC).", "pydefect, finite-size charge corrections, 156 runs: 1 to 3 s each on 4 vCPUs, summing to 5.7 min.", "Our DFT code, r²SCAN DFPT permittivity and Born charges with their ground state (28 atoms, 48 k-points, further k-points of its own for the field's response): 26 s on 16 vCPUs (AMD EPYC).", "Our DFT code, RPA@r²SCAN dielectric matrix at one q-point with its ground state (28 atoms, 2 k-points, 1,522 empty bands, 150 eV screening cutoff): 68 s on 16 vCPUs (Intel Xeon).", "Our DFT code, DD-RSH-CAM single point (28 atoms, 36 k-points): 1.9 min on 16 vCPUs (Intel Xeon).", "Our DFT code, DD-RSH-CAM's screened stand-in single point with band energies (28 atoms, 36 k-points, bands at 1 k-point): 2.3 min on 16 vCPUs (Intel Xeon).", "Its runs, timed or not, include those on the perfect crystal, and any on an element, but not those behind its hull of competing phases."]}}